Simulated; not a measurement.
{"formula": "CuZnCr4Te8", "space_group": "F-43m", "property": "band gap", "method": {"name": "HSE06, without phonons or spin–orbit coupling", "program": "dft", "known_error": "In our tests HSE06 left no gap in two magnets that are measured to have one of about 1 eV or more."}, "notes": ["The calculation keeps the crystal's symmetry, so it could miss a gap that needs orbitals or charges to order, or atoms to pair.", "The remaining notes are on the crystal's structure and ground state.", "r²SCAN+rVV10 can give a metal moments that are too large, or that the real one lacks, and can choose the wrong order."], "structure": {"cell": {"a": 11.242}, "sites": [["Cu", "4a", 0, 0, 0], ["Zn", "4c", 0.25, 0.25, 0.25], ["Cr", "16e", 0.6267, 0.6267, 0.6267], ["Te", "16e", 0.384, 0.384, 0.384], ["Te", "16e", 0.8686, 0.8686, 0.8686]], "relaxed_in": "r²SCAN+rVV10", "starting_structure": "a guess, made by putting other elements into another crystal's structure, and relaxing or resizing it with learned potentials"}, "values": {"band_gap_eV": 0.0}, "ground_state": {"method": "r²SCAN+rVV10", "program": "dft", "energy_above_hull_meV_per_atom": 1, "band_gap_eV": 0.0, "band_gap_with_spin_orbit_eV": 0.0, "magnetic_order": "ferromagnetic"}, "notes_on_the_results": {"notes": ["Neither spin has a gap at the Fermi level in HSE06."]}, "run_times": {"this_property": ["HSE06 single point with band energies (14 atoms, 4×4×4 k-mesh, bands at 1 k-point, spin-polarised): 96 s on 16 vCPUs (AMD EPYC).", "HSE06 single point with band energies (14 atoms, 4×4×4 k-mesh, bands at 1 k-point, spin-polarised): 63 s on 32 vCPUs (AMD EPYC).", "PBEsol+U single point, 6 runs (14 atoms, 2×2×2 k-mesh, spin-polarised): 10 to 18 s each on 4 vCPUs (AMD EPYC), summing to 88 s.", "PBEsol+U search for the lowest filling of the orbitals (14 atoms, 2×2×2 k-mesh, spin-polarised, light settings): 2.1 min on 4 vCPUs (AMD EPYC).", "Together these used 73 vCPU-minutes."]}}